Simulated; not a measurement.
{"formula": "RbNaSe3", "space_group": "Cmc2_1", "property": "refractive index and optical absorption", "method": {"name": "r²SCAN+rVV10 by independent particles, moved to HSE06's gap, without excitons, local fields, phonons or spin–orbit coupling", "program": "dft", "known_error": "In our tests on 54 crystals with direct gaps over 1.2 eV, it missed the refractive index measured below the gap by 3% on average, while Abbe numbers were about a quarter too high, and absorption near the edge was often only half the measured."}, "notes": ["Local fields, which are strong in a molecule or a molecular ion, would lower the index most along its bonds, and can halve the birefringence.", "The onsets share the error of HSE06's gap. In our tests on 150 semiconductors to which it gave 1 to 4 eV, HSE06 missed the measured gap by 0.3 eV on average, and was up to about 1 eV too narrow in ionic ones.", "Coordinates of k are in the reciprocal axes of the conventional cell.", "The remaining notes are on the crystal's structure and ground state.", "The gap in r²SCAN+rVV10 is typically 20 to 30% too narrow, by our tests."], "structure": {"cell": {"a": 7.569, "b": 9.775, "c": 7.908}, "sites": [["Rb", "4a", 0, 0.0094, 0], ["Na", "4a", 0, 0.3661, 0.0467], ["Se", "4a", 0, 0.332, 0.5853], ["Se", "8b", 0.2427, 0.2779, 0.7658]], "relaxed_in": "r²SCAN+rVV10", "starting_structure": "a calculated one, made by putting other elements into a structure from the Materials Project or the Crystallography Open Database and relaxing it with the learned potential PET-OMat"}, "values": {"refractive_index_at_long_wavelengths": 2.32, "electronic_permittivity": 5.4, "refractive_index_at_589_nm": 2.8, "refractive_index_at_589_nm_by_polarisation": {"along a": 3.06, "along b": 2.13, "along c": 3.12}, "birefringence_at_long_wavelengths": 0.685, "birefringence_at_589_nm": 0.991, "abbe_number": null, "onset_of_direct_absorption_at_1_per_μm_eV": 1.88, "onset_above_band_gap_eV": 0.11, "onset_of_direct_absorption_at_10_per_μm_eV": 2.27, "direct_absorption_at_589_nm_per_μm": 5.6, "efficiency_of_an_ideal_solar_cell_0.5_μm_thick_by_direct_absorption_percent": 23.1}, "ground_state": {"method": "r²SCAN+rVV10", "program": "dft", "energy_above_hull_meV_per_atom": 24, "magnetic_order": "none"}, "notes_on_the_results": {"notes": ["Every transition is moved up by 0.57 eV, which makes the least direct gap 1.88 eV, as in HSE06. The band gap in HSE06 is 1.77 eV, and without phonons nothing is absorbed between the two.", "The transition across r²SCAN+rVV10's least direct gap, at the zone-boundary point k = (0, 1, 0), is weak: its Kane energy 2|p|²/m is 0.61 eV, as a mean over polarisations (1.8 along a, 0.00 along b and 0.00 along c). The first transition at that point whose mean Kane energy is 1 eV or more lies 1.49 eV higher.", "Some polarisation reaches 1 per μm at 1.88 eV, and at 2.13 eV all of them do, a spread of 0.24 eV. By axis, it is first reached at 1.88 eV along a, 2.13 eV along b and 2.05 eV along c.", "Up to 9 eV, the mean ε₂, smoothed by 0.1 eV, has peaks of 3.3 at 2.6 eV, 5.1 at 4.0 eV, 6.0 at 5.8 eV and 5.7 at 7.0 eV.", "Light of 589 nm lies above the direct gap, so the index there is the real part of a complex one, which we haven't tested and which can change fast with the wavelength. The mean index doesn't rise from 656 nm to 486, where it is 2.77 and 2.55, so it has no Abbe number.", "Sunlight (AM1.5G) offers 20.4 mA/cm² above the band gap of 1.77 eV, of which a film 500 nm thick on a mirror, with no reflection at its front, absorbs 17.1 by direct transitions. With only the radiative loss of a perfect absorber with that gap, a film's efficiency would be 23.1%."]}, "run_times": {"this_property": ["HSE06 single point with band energies (10 atoms, 64 k-points, bands at 2 k-points): 77 s on 16 vCPUs (Intel Xeon).", "r²SCAN+rVV10 single point with independent-particle optics (10 atoms, 60 k-points, 30-point k-mesh for the optics, 118 bands, k·p interpolation between the k-points): 1.9 min on 4 vCPUs (Intel Xeon).", "r²SCAN+rVV10 single point with independent-particle optics (10 atoms, 60 k-points, 1 k-point for the optics, 17 empty bands): 64 s on 4 vCPUs (Intel Xeon).", "Together these used 32 vCPU-minutes."]}}